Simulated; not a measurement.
{"formula": "Au6Sn2Sb", "space_group": "C2/m", "property": "orbital make-up of the electronic states", "method": {"name": "r²SCAN, with Löwdin's projections of the states", "program": "our DFT code", "known_error": "In our tests on 61 crystals, our DFT code and VASP agreed within 0.05 eV on a centre and 1 point on a share nine times in ten, but another choice of orbitals often changes a share by 10 to 60% of itself, and typically moves a centre by 0.1 eV, or by 0.3 for an early metal's d and 0.7 for a metal's p."}, "notes": ["Our DFT code projects the states on free atoms' orbitals, made orthogonal by Löwdin's method, and our own script averages over energy, so counts and shares are approximate.", "A shell's centre is the mean energy of the middle 80% of its filled states, over all its element's atoms, and its marks are the means around their 10% and 90% points. Its count includes its share of the bonds, so a formally empty shell has one too.", "Energies are from the Fermi level, and states are counted down to −12 eV, or −17 for Sn 5s, Sn 5p, Sb 5s and Sb 5p. A shell may have gaps between its marks, so its centre is a mean and needn't be a level. Weight in a distant band can pull a mark far out, and the centre too.", "Densities of states are of both spins, and are converged to about 5%, except beside narrow peaks and in dips. Those at the Fermi level are averaged over about 0.1 eV, so beside a steep edge they take in its tail.", "The rest of the states lies in shells that aren't named, such as most elements' outer s, or in no orbital, as between the atoms. Most metals' empty p shells aren't projected on, so their neighbours' counts and shares take in part of that weight.", "These states are calculated without spin–orbit coupling, which would split Au 5d, Sb 5p and Sn 5p."], "structure": {"cell": {"a": 8.454, "b": 5.208, "c": 8.7, "beta": 104.52}, "sites": [["Au", "4i", 0.05, 0, 0.6738], ["Au", "4i", 0.2806, 0, 0.3107], ["Au", "4i", 0.33, 0, 0.9778], ["Sn", "4i", 0.3797, 0, 0.6481], ["Sb", "2a", 0, 0, 0]], "relaxed_in": "r²SCAN", "starting_structure": "a calculated one from the Alexandria database"}, "values": {"filled_shells": {"Au 5d": {"electrons_per_atom": 9.7, "centre_eV": -4.65, "lower_mark_eV": -6.1, "upper_mark_eV": -3.1}, "Sn 5s": {"electrons_per_atom": 1.7, "centre_eV": -7.02, "lower_mark_eV": -9.7, "upper_mark_eV": -1.3}, "Sn 5p": {"electrons_per_atom": 2.6, "centre_eV": -3.99, "lower_mark_eV": -7.2, "upper_mark_eV": -0.7}, "Sb 5s": {"electrons_per_atom": 1.9, "centre_eV": -9.48, "lower_mark_eV": -11.5, "upper_mark_eV": -2.3}, "Sb 5p": {"electrons_per_atom": 3.4, "centre_eV": -4.22, "lower_mark_eV": -7.2, "upper_mark_eV": -0.7}}, "states_at_the_fermi_level_per_eV_per_atom": 0.33, "mean_states_per_eV_per_atom_in_ranges_from_the_fermi_level": {"−1.5 to 0 eV": 0.35, "−0.3 to 0 eV": 0.34, "0 to 0.3 eV": 0.32, "0 to 1.5 eV": 0.37}, "shares_at_the_fermi_level_percent": {"Sn 5p": 25, "Sb 5p": 17, "Au 5d": 17, "Sn 5s": 6, "Sb 5s": 2, "the rest": 33}, "states_at_the_fermi_level_per_eV_per_atom_of_its_element": {"Au 5d": 0.081, "Sn 5s": 0.088, "Sn 5p": 0.37, "Sb 5s": 0.046, "Sb 5p": 0.51}}, "ground_state": {"method": "r²SCAN", "program": "our DFT code", "energy_above_hull_meV_per_atom": 71, "magnetic_order": "none"}, "notes_on_the_results": {"notes": ["Within 1.5 eV of the Fermi level the density of states, per eV and atom and averaged over about 0.1 eV, is highest (0.42) at +1.20 eV. Within 1.5 eV of the Fermi level it is lowest (0.32) at −0.90 eV."]}, "run_times": {"this_property": ["Our DFT code, r²SCAN single point with density of states (9 atoms, 320 k-points, 1,800-point k-mesh for the density of states): 27 s on 16 vCPUs (AMD EPYC)."]}}